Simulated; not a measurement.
{"formula": "Yb5Co4Si14", "space_group": "P2_1/c", "property": "plasma frequency and Fermi velocity", "method": {"name": "r²SCAN", "program": "The DFT code and BoltzTraP2 26.3.1", "known_error": "In our tests on 28 metals, its plasma frequencies missed the measured ones by 13% in the median and were mostly too high, most of all in the magnets Fe and FeSn, at 1.7 and 2.6 times the measured."}, "notes": ["The sums over the Fermi surface are at 300 K, without spin–orbit coupling. The plasma frequency is Drude's, unscreened. All electrons are taken to have one mean free path λ, which isn't calculated. Correlations that make electrons heavier are left out.", "These are the figures of the magnetic order that is given, and can change much with that order.", "The remaining notes are on the crystal's structure and ground state.", "r²SCAN binds trivalent Yb too weakly, by about 0.6 eV for each Yb atom beyond its usual error, and divalent YbCl₂ by 0.4, in our tests against measurement. It also puts Yb's filled 4f levels too high, which narrows the gap of a compound of divalent Yb or closes it. r²SCAN puts the magnetic metals Cr, Fe and Co too low in energy beside many of their compounds, so one that has been made can seem unstable, most of all where that element is among its competing phases."], "caution": "Some of these results are doubtful; see the notes after them.", "values": {"plasma_frequency_eV": 0.86, "rms_fermi_velocity_1e5_m_per_s": 0.83, "resistivity_times_mean_free_path_1e-16_ohm_m2": 71.2, "lowest_plasma_frequency_eV": 0.38, "highest_plasma_frequency_eV": 1.18, "resistivity_times_mean_free_path_along_best_axis_1e-16_ohm_m2": 45.8, "resistivity_times_mean_free_path_along_worst_axis_1e-16_ohm_m2": 231, "spin_polarisation_of_current_percent": 13}, "structure": {"cell": {"a": 12.44, "b": 7.766, "c": 7.667, "beta": 98.47}, "sites": [["Yb", "2a", 0, 0, 0], ["Yb", "4e", 0.3612, 0.2455, 0.3427], ["Yb", "4e", 0.3617, 0.7489, 0.3374], ["Co", "4e", 0.0004, 0.6252, 0.872], ["Co", "4e", 0.2477, 1, 0.0589], ["Si", "4e", 0.0001, 0.1659, 0.3356], ["Si", "4e", 0.1734, 0.2279, 0.5499], ["Si", "4e", 0.174, 0.5074, 0.8149], ["Si", "4e", 0.1737, 0.7276, 0.0349], ["Si", "4e", 0.1741, 0.0073, 0.7685], ["Si", "4e", 0.4495, 0.4993, 0.1168], ["Si", "4e", 0.4363, 0.5005, 0.6065]], "relaxed_in": "r²SCAN", "starting_structure": "a measured one from the Crystallography Open Database"}, "ground_state": {"method": "r²SCAN", "program": "dft", "energy_above_hull_meV_per_atom": 29, "magnetic_order": "ferrimagnetic", "kind_of_order_is_decided_in_this_method": false}, "notes_on_the_results": {"notes": ["The plasma frequency is 1.18 eV along c, 0.84 along b and 0.38 normal to the bc plane, with a root mean square of 0.86.", "The resistivity times λ is 45.8 × 10⁻¹⁶ Ω m² along c, 62.5 along b and 231 normal to the bc plane, with a harmonic mean of 71.2.", "The mean plasma frequency is 0.65 eV for the majority spin and 0.57 eV for the minority spin, which add in squares. In these sums the two spins have 0.40 and 0.25 states per eV and atom, with root-mean-square velocities of 0.80 and 0.89 × 10⁵ m/s. With one relaxation time, the current's spin polarisation is 13%, in favour of the majority spin.", "These figures aren't quite converged: between the two densest k-meshes that were used, the lowest, the middle and the highest plasma frequency differ by 0.01, 0.04 and 0.05 eV, and their root mean square by 4%.", "A check of the slopes at some points suggests that the interpolation makes the plasma frequency about 3% too low.", "The remaining notes are on the crystal's structure and ground state.", "The magnetic order is undecided, since the lowest states are too close to rank with confidence. DFT often gives a metal weak moments that the real one lacks, so this one's may not be real."]}, "run_times": {"this_property": ["r²SCAN single point with band energies, 41 runs (92 atoms, 70 k-points, spin-polarised): from 6.2 min (bands at 21 k-points) to 26 min (bands at 71 k-points) on 16 vCPUs, summing to 7.2 h.", "BoltzTraP2, band interpolation and Boltzmann transport, 5 runs (92 atoms): from 8 s (151 bands, 53 irreducible k-points) to 24 s (152 bands, 854 irreducible k-points) on 4 vCPUs, summing to 62 s.", "Together these used 115 vCPU-hours."]}}